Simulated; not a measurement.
{"formula": "RbNa2Cu3As2", "space_group": "R-3m", "property": "spin–orbit splittings at the band edges", "method": {"name": "r²SCAN with spin–orbit coupling", "program": "dft", "known_error": "In our tests on 11 semiconductors with no atom heavier than tellurium, r²SCAN's split-off energies were typically 5% under the measured ones (in Carrier and Wei, arXiv:cond-mat/0403409), while its gaps are usually too narrow, and its spin splittings have had only one test against measurement (Sakano et al., arXiv:1205.3005)."}, "notes": ["The bands, and so the gap, were made self-consistent with spin–orbit coupling, with no atom moved.", "The crystal has an inversion, which with time reversal keeps every level twofold, so no band's spins are split.", "Coordinates of k are in the reciprocal axes of the conventional cell."], "values": {"r²SCAN_gap_without_the_coupling_eV": 0.64, "r²SCAN_gap_with_the_coupling_eV": 0.59, "valence_top_at": "zone-boundary point k = (0, 0, 1.5)", "conduction_bottom_at": "zone-boundary point k = (0, 0, 1.5)", "valence_spin_splitting_meV": 0, "valence_spin_splitting_coefficient_α_eV_Å": 0, "conduction_spin_splitting_meV": 0, "conduction_spin_splitting_coefficient_α_eV_Å": 0}, "structure": {"cell": {"a": 5.352, "c": 20.884}, "sites": [["Rb", "3a", 0, 0, 0], ["Na", "6c", 0, 0, 0.4173], ["Cu", "9d", 0.5, 0, 0.5], ["As", "6c", 0, 0, 0.2512]], "relaxed_in": "r²SCAN", "starting_structure": "a calculated one, made by putting other elements into a structure from the Materials Project or the Crystallography Open Database and relaxing it with the learned potential PET-OMat"}, "ground_state": {"method": "r²SCAN", "program": "dft", "energy_above_hull_meV_per_atom": 0, "magnetic_order": "none"}, "notes_on_the_results": {"notes": ["Without the coupling, neither edge is a threefold level that lies clear of the other bands, so no split-off energy is given.", "The remaining notes are on the crystal's structure and ground state.", "At its size, the gap in r²SCAN is typically 20 to 40% too narrow, by our tests, and can be under half the real one."]}, "run_times": {"this_property": ["r²SCAN+SOC single point with band energies (8 atoms, 108 k-points, with a search for the band edges over many further k-points): 13 s on 16 vCPUs (Intel Xeon)."]}}